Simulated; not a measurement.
{"subject": "Diffusion of one Ir adatom on Si(111), with one F on each top Si atom", "series": ["Adatoms on Si(111), with one F on each top Si atom, in which the adatom changes"], "substrate": "The cell has F₉H₉Si₅₄ and one adatom, in 11.53 × 11.53 Å at 120°, and is 25.6 Å high. The slab was cut from the bulk crystal, with 3 bilayers and an H-capped back. The lowest bilayer and its H are held. Its lattice constants are r²SCAN+rVV10's. The full, ordered layer is an idealised ending. The clean slab was relaxed in each semilocal method, also from one random shake, which found nothing lower by over 0.02 eV.", "method": {"r²SCAN+rVV10": "Plane-wave PAW in the DFT code, with a cutoff of 570 eV (the middle of a smooth one), 2 × 2 k-points centred on Γ, Gaussian smearing of 0.01 eV extrapolated to zero, and a dipole correction. Spin is collinear, with a free moment. Each site and saddle is converged to 0.03 eV/Å on DFT's own forces, and each saddle's DFT curvature along its path is negative or nearly zero, unless a doubt says otherwise. Forces had an SCF tolerance of 1e-6 eV an atom, which is looser than the default. Each energy had the default, and the program's search for lower electronic states.", "rev-vdW-DF2": "Converged in the same way in the same cell, with a cutoff of 510 eV. Its points began at r²SCAN+rVV10's, and it had no search of its own for other sites or paths.", "PBEsol": "Converged in the same way in the same cell, with a cutoff of 510 eV. Its points began at r²SCAN+rVV10's, and it had no search of its own for other sites or paths.", "HSE06+D3(BJ)": "Single points on r²SCAN+rVV10's structures, at 510 eV, with the search for lower electronic states. D3 has its published weights, under which its coefficients can jump along a path, so the barriers are HSE06's without it. Only each route's highest saddle was repeated.", "search": "The learned potential PET-MAD-S v1.6.0, corrected to this case's 170 r²SCAN+rVV10 points, proposed the structures. From 8 unlike places it found 7 sites and traced 7 paths between sites. Exchange with the surface's atoms isn't covered. Every energy here is DFT's, but which sites a saddle joins, and the stability of each point in other directions, rest on that corrected potential. Two uncorrected potentials also relaxed starts on and between the surface's caps, and gave no new low site. Its last rounds also let routes stop at minima beneath the surface that lie above the lowest site, and those then count among its sites.", "left_out": "The energies have no zero-point or thermal part, and no spin–orbit coupling. The cell is neutral, and the surface has no defects but those named."}, "known_errors": ["Against 87 measured barriers on flat faces, mostly of metals, r²SCAN+rVV10's median error is 26% (0.08 eV), more often too high than too low, which misses our mark of 20%. Between cases that share an adatom or a substrate and differ by over 0.1 eV, it has the right order in 169 of 186 pairs, with a mean error of 47% of the mean difference. The measurements have errors too, and those of different laboratories sometimes differ severalfold. Only 9 of them aren't on metals (Ge(001), Si(001), TiO2(110), graphene), and there the median error is 31% (0.09 eV), or 26% in PBEsol.", "Against 26 measured adsorption energies of metal atoms, nearly all on metals, r²SCAN+rVV10's median error is 26% (0.53 eV; always guessing the measured median gives 15%), and it binds too strongly in 21. That misses our mark of 10%.", "A harder search from other starts, begun on another potential, was made for 19 random cases of this sort (4 slower ones, on the less symmetric faces above all, had not ended, and may do worse). It changed 1 of 18 barriers by over 0.03 eV (+0.12 eV), and 3 more had a value in only one of the searches. Rearranged structures are only met by chance, and it met one over 0.1 eV below the usual search's lowest in 4 of those cases. In one its lowest site was 0.1 eV (3%) lower.", "Thicker or wider slabs of this sort weren't tried with an adatom."], "meanings": "An adsorption energy is from the clean slab and the free atom, and is negative where the atom binds. A barrier for hopping is the highest saddle on the lowest route that was found from the adatom's lowest site to a copy of it, less that site's energy. A structure counts as rearranged, and not as a site, if an atom of the slab has left its place, or if the adatom lies over 2 Å below where it would touch the slab from above (by covalent radii). The capping F isn't counted in that height, so a site may lie between the caps or under them. At a site no such F has come off the slab.", "doubts": ["Some of these results are doubtful; see the notes after them."], "energies_eV": {"barrier for hopping, in the easiest direction": {"r²SCAN+rVV10": 0.538, "rev-vdW-DF2": 0.467, "PBEsol": 0.329, "HSE06": 0.594}, "adsorption energy": {"r²SCAN+rVV10": -5.928, "rev-vdW-DF2": -5.971, "PBEsol": -7.016, "HSE06+D3(BJ)": -5.528}}, "agreement_between_methods": ["The barrier for hopping spans 0.265 eV among these 4 methods, or 55% of their mean size.", "The adsorption energy spans 1.488 eV among these 4 methods, or 24% of their mean size.", "They agree on the sign of each energy that more than one of them gives."], "rates_per_second": {"about": "At 25, 100, 250 and 400 °C, for crossing one copy of that saddle from the site that its barrier counts from, by transition-state theory with no tunnelling or recrossing. Every method takes r²SCAN+rVV10's prefactors, which treat the adatom alone, on a held slab, as a quantum harmonic oscillator. The prefactors haven't been checked against measurements, and an error of 0.1 eV in a barrier changes a rate 49-fold at 25 °C and 5.6-fold at 400 °C.", "hopping, in the easiest direction": {"prefactor": "2.5e12, 2.5e12, 2.4e12, 2.4e12 (from vibrations of 1.8, 4.1 and 4.8 THz at the site, and 3.7 and 4.0 THz across the saddle)", "r²SCAN+rVV10": "2.0e3, 1.3e5, 1.6e7, 2.3e8", "rev-vdW-DF2": "3.2e4, 1.2e6, 7.8e7, 7.8e8", "PBEsol": "6.8e6, 8.9e7, 1.7e9, 8.4e9", "HSE06": "2.2e2, 2.3e4, 4.6e6, 8.7e7", "fastest_over_slowest": "3.0e4, 3.8e3, 3.6e2, 96"}}, "routes_in_r²SCAN+rVV10": {"barrier for hopping, in the easiest direction": "Routes of this height span the whole plane. On the corrected potential one of them has 4 moves, of 1.7, 2.1, 2.1 and 1.7 Å, and advances by (1.9, 3.3) Å. It stops at a minimum beneath the surface. "}, "sites_and_saddles_in_r²SCAN+rVV10": {"lowest site": {"nearest_neighbours_A": "2 Si at 2.35, 2 Si at 2.36, 1 Si at 2.41, 1 Si at 2.42", "height_over_the_clean_slab's_outermost_atom_A": -1.82, "most_displaced_atom_of_the_slab": "F, by 0.49 Å", "adatom's_Hirshfeld_moment_muB": 0.11, "cell's_moment_muB": 0.5, "atoms_around_the_adatom_A": "Ir 0.00 0.00 0.00; Si 1.96 1.24 0.39; Si -1.96 1.24 0.39; Si 1.95 -1.23 -0.50; Si -1.95 -1.23 -0.50; Si 0.00 2.35 -0.51; Si 0.00 -2.39 0.35; F 2.24 1.42 1.95; F -2.24 1.41 1.95; F -0.01 -2.69 1.92; Si 0.00 2.21 -2.87; Si 0.00 -0.03 -3.64; Si 1.93 -1.15 -2.87; Si -1.93 -1.15 -2.87"}, "saddle of the hop": {"energy_over_the_lowest_site_eV": 0.538, "place": "beneath the surface", "nearest_neighbours_A": "2 Si at 2.38, 1 Si at 2.41, 1 Si at 2.44, 2 Si at 2.53, 1 Si at 2.62", "height_over_the_clean_slab's_outermost_atom_A": -3.92, "most_displaced_atom_of_the_slab": "Si, by 0.28 Å", "adatom's_Hirshfeld_moment_muB": 0.0, "adatom's_rough_share_of_the_motion_along_the_path": 0.59, "atoms_around_the_adatom_A": "Ir 0.00 0.00 0.00; Si 1.68 1.44 -0.89; Si -0.42 -2.17 -0.89; Si -0.52 0.30 2.33; Si 1.60 -0.92 -1.60; Si 1.53 1.36 1.48; Si -0.42 -2.01 1.48; Si -2.21 1.26 -0.65; Si -0.33 2.43 -1.57; Si -2.29 -0.94 -1.57; Si -2.45 1.41 1.75; F -0.15 0.09 3.87; Si 3.48 -2.02 -0.80; Si 3.39 0.24 2.30; Si 1.49 -3.06 2.30"}, "other site 1, beneath the surface": {"energy_over_the_lowest_site_eV": 0.226, "place": "beneath the surface", "nearest_neighbours_A": "1 Si at 2.34, 1 Si at 2.36, 2 Si at 2.37, 2 Si at 2.44", "height_over_the_clean_slab's_outermost_atom_A": -4.71, "most_displaced_atom_of_the_slab": "Si, by 0.25 Å", "adatom's_Hirshfeld_moment_muB": 0.0, "atoms_around_the_adatom_A": "Ir 0.00 0.00 0.00; Si -1.90 -1.10 -0.80; Si 2.04 1.18 0.15; Si 0.15 -2.36 0.16; Si -1.97 1.31 0.16; Si 1.99 -1.16 -0.79; Si -0.01 2.31 -0.79; Si 0.06 0.03 3.14; Si -1.89 1.18 2.51; Si 0.08 -2.23 2.51; Si 2.01 1.16 2.50; Si -1.88 -1.09 -3.13; Si 1.96 -1.09 -3.13; Si 0.04 2.24 -3.13; Si 0.04 0.02 -3.91"}, "other site 2": {"energy_over_the_lowest_site_eV": 1.776, "nearest_neighbours_A": "1 Si at 2.17, 1 Si at 2.26, 1 Si at 2.35", "height_over_the_clean_slab's_outermost_atom_A": -0.49, "most_displaced_atom_of_the_slab": "F, by 1.18 Å, with its neighbours 1 Si at 1.62 Å", "adatom's_Hirshfeld_moment_muB": 0.4, "cell's_moment_muB": 1.0, "highest_filled_and_lowest_empty_level_at_the_sampled_k_points_from_the_vacuum_eV": {"r²SCAN+rVV10": [-5.88, -5.51]}, "atoms_around_the_adatom_A": "Ir 0.00 0.00 0.00; Si -0.86 -0.14 -1.99; Si 1.80 -1.17 -0.73; Si -0.26 2.18 -0.83; F -2.63 -1.30 0.46; F -0.40 2.89 0.63; F 2.58 -1.70 0.59; Si -2.61 -1.32 -1.15; Si 3.44 -0.03 -1.89; Si 1.55 3.20 -1.87; Si 1.50 -3.32 -1.81; F 3.47 2.14 0.49"}, "other site 3": {"energy_over_the_lowest_site_eV": 1.843, "nearest_neighbours_A": "1 Si at 2.16, 1 Si at 2.32, 2 Si at 2.37", "height_over_the_clean_slab's_outermost_atom_A": -1.16, "most_displaced_atom_of_the_slab": "Si, by 1.31 Å, with its neighbours 1 Ir at 2.16, 1 Si at 2.27 Å", "adatom's_Hirshfeld_moment_muB": 0.0, "atoms_around_the_adatom_A": "Ir 0.00 0.00 0.00; Si 0.85 0.49 -1.93; Si -2.00 -1.16 -0.15; Si 1.97 -1.31 0.00; Si -0.15 2.36 0.01; F -2.56 -1.48 1.33; F 2.54 -1.68 1.46; F -0.19 3.04 1.46; Si -0.18 -0.10 -3.86; Si 1.77 3.28 -1.10; Si 3.72 -0.10 -1.10; Si 1.83 -3.39 -1.14; Si -2.02 3.28 -1.14; Si -3.85 -0.03 -1.17; Si -1.95 -3.32 -1.17"}}, "clean_surface": {"band_edges_on_a_Γ_centred_3x3_mesh_from_the_vacuum_eV": {"r²SCAN+rVV10": [-6.69, -5.53], "HSE06+D3(BJ)": [-7.07, -5.48]}, "the_same_at_the_k_points_of_the_adatom's_runs,_which_can_miss_the_edges": {"r²SCAN+rVV10": [-6.69, -5.53], "HSE06+D3(BJ)": [-7.07, -5.47]}}, "free_atom": {"moment_muB": {"r²SCAN+rVV10": 3.0, "rev-vdW-DF2": 3.0, "PBEsol": 3.0, "HSE06+D3(BJ)": 3.0}}, "notes_on_the_results": {"doubts": ["At the lowest site the atom lies within the top layers, with six or more of their atoms around it, so it is no ordinary adatom.", "The saddle of the hop lies beneath the surface.", "In r²SCAN+rVV10 the lowest site, saddle of the hop, other site 1, beneath the surface and other site 3 have partly filled or nearly touching levels, so the energy and moment there may depend on the cell and the k-mesh, and no polaron was sought.", "In HSE06+D3(BJ) the lowest site and saddle of the hop have partly filled or nearly touching levels, so the energy and moment there may depend on the cell and the k-mesh, and no polaron was sought."]}, "run_times": ["r²SCAN+rVV10 relaxation of a clean slab (72 atoms): 74 s on 16 vCPUs (AMD EPYC).", "search for sites and paths on the learned potential PET-MAD-S v1.6.0 (73 atoms): 523 s on 8 vCPUs (AMD EPYC).", "r²SCAN+rVV10 single points that steer the search in the DFT code, 18 runs (73 atoms): 95 to 606 s each on 16 vCPUs (AMD EPYC, AMD EPYC 9755, Intel Xeon, Intel Xeon 6975P-C).", "search for sites and paths on the learned potential PET-MAD-S v1.6.0, corrected to the DFT points so far, 17 runs (73 atoms): 171 to 1,414 s each on 8 vCPUs (AMD EPYC, Intel Xeon).", "r²SCAN+rVV10 points that settle a minimum, and its search for lower states, in the DFT code, 4 runs (73 atoms): 295 to 808 s each on 16 vCPUs (AMD EPYC, Intel Xeon, Intel Xeon 6975P-C).", "r²SCAN+rVV10 points that settle a saddle, and its search for lower states, in the DFT code, 20 runs (73 atoms): 214 to 1,507 s each on 16 vCPUs (AMD EPYC, AMD EPYC 9755, Intel Xeon).", "search for sites between the caps, on the learned potential PET-MAD-S v1.6.0 (73 atoms): 59 s on 16 vCPUs (Intel Xeon).", "search for sites between the caps, on the learned potential PET-OMat-S v1.0.0 (73 atoms): 41 s on 16 vCPUs (Intel Xeon).", "r²SCAN+rVV10 single point of a clean slab, with the search for lower states, in the DFT code (72 atoms): 52 s on 16 vCPUs (AMD EPYC).", "r²SCAN+rVV10 states of a free atom in the DFT code (1 atoms): 242 s on 8 vCPUs (AMD EPYC).", "r²SCAN+rVV10 single point of a clean slab, for its band edges, in the DFT code (72 atoms): 9 s on one H200.", "r²SCAN+rVV10 single points for the adatom's vibrations in the DFT code, 2 runs (73 atoms): 185 to 613 s each on 16 vCPUs (Intel Xeon).", "rev-vdW-DF2 relaxation of a clean slab, 2 runs (72 atoms): 16 to 64 s each on 16 vCPUs (AMD EPYC).", "rev-vdW-DF2 single point of a clean slab, with the search for lower states, in the DFT code (72 atoms): 41 s on 16 vCPUs (AMD EPYC).", "rev-vdW-DF2 states of a free atom in the DFT code (1 atoms): 81 s on 8 vCPUs (AMD EPYC).", "rev-vdW-DF2 points that settle a minimum, and its search for lower states, in the DFT code, 2 runs (73 atoms): 322 to 662 s each on 16 vCPUs (AMD EPYC, Intel Xeon).", "rev-vdW-DF2 points that settle a saddle, and its search for lower states, in the DFT code (73 atoms): 328 s on 16 vCPUs (AMD EPYC).", "PBEsol relaxation of a clean slab, 2 runs (72 atoms): 12 to 57 s each on 16 vCPUs (AMD EPYC).", "PBEsol single point of a clean slab, with the search for lower states, in the DFT code (72 atoms): 44 s on 16 vCPUs (AMD EPYC).", "PBEsol states of a free atom in the DFT code (1 atoms): 33 s on 8 vCPUs (AMD EPYC).", "PBEsol points that settle a minimum, and its search for lower states, in the DFT code, 2 runs (73 atoms): 105 to 171 s each on 16 vCPUs (AMD EPYC).", "PBEsol points that settle a saddle, and its search for lower states, in the DFT code (73 atoms): 808 s on 16 vCPUs (Intel Xeon).", "HSE06+D3(BJ) single point of a clean slab, with the search for lower states, in the DFT code (72 atoms): 25 s on one H200.", "HSE06+D3(BJ) states of a free atom in the DFT code (1 atoms): 86 s on 8 vCPUs (AMD EPYC).", "HSE06+D3(BJ) single point of a clean slab, for its band edges, in the DFT code (72 atoms): 13 s on one H200.", "HSE06+D3(BJ) single points, with the search for lower states, in the DFT code (73 atoms): 63 s on one H100."]}